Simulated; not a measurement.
{"formula": "KCu2H3S2O10", "space_group": "C2/m", "property": "magnetic ordering temperature, exchange couplings and magnons", "method": {"name": "r²SCAN+U (U = 3 eV on Cu) fit to collinear orders' energies, with a classical Monte Carlo", "program": "The DFT code and UppASD 6.0.2", "known_error": "Our tests had too few crystals with such spins to give its error."}, "notes": ["These values belong to the calculated collinear order, which may well not be the real one, and another order would have others.", "The couplings are from the energies of collinear orders, with the relaxed crystal held. 14 runs were made, in cells of up to 36 atoms. The k-meshes have 30 to 60 points.", "The magnons are from linear spin-wave theory without anisotropy.", "Without a U, this fit gave KCuF₃ five times its measured temperature, so with spins on Cu its temperatures may be far too high.", "The Curie–Weiss temperature is much rougher than an ordering temperature, and can have the wrong sign where couplings compete.", "A coupling's neighbours are the number of such pairs that an atom of its first site has, on average.", "With the same couplings, quantum spins S would have mean-field and Curie–Weiss temperatures (S + 1)/S times as large as these classical ones.", "With a U the couplings and magnons may still be too strong. Classical spins order too low, which can hide that in the temperature.", "The remaining notes are on the crystal's structure and ground state.", "In our tests on ten oxides and oxychlorides of divalent Cu, the gap in r²SCAN with a U missed measured ones by 0.4 eV on average, and was from 1.0 too narrow to 0.4 too wide.", "r²SCAN+U can choose the wrong magnetic order, or give one to a crystal that really has none."], "structure": {"cell": {"a": 8.933, "b": 6.257, "c": 7.679, "beta": 117.8}, "sites": [["K", "2a", 0, 0, 0], ["Cu", "4f", 0.25, 0.25, 0.5], ["H", "2c", 0, 0, 0.5], ["H", "4i", 0.2007, 0, 0.7159], ["S", "4i", 0.4206, 0, 0.212], ["O", "4i", 0.153, 0, 0.5725], ["O", "4i", 0.3135, 0, 1], ["O", "4i", 0.3167, 0, 0.3163], ["O", "8j", 0.03, 0.3044, 0.2702]], "relaxed_in": "r²SCAN+U (U = 3 eV on Cu)", "starting_structure": "a calculated one from the Materials Cloud three-dimensional crystals database, as copied in the data set Massive Atomic Diversity"}, "values": {"neel_temperature_K": 4.2, "mean_field_temperature_K": 6.1, "curie_weiss_temperature_K": -2.4, "model_keeps_the_order": true, "magnon_bandwidth_meV": 4.1, "fastest_magnon_speed_km_per_s": 1.3, "slowest_magnon_speed_km_per_s": 0.69, "mean_spins_with_what_they_induce_μB": {"Cu": 1.0}, "chief_couplings": [{"pair": "Cu–Cu", "distance_Å": 3.13, "neighbours": 2, "spins": "opposed", "J_meV": -0.33}, {"pair": "Cu–Cu", "distance_Å": 4.47, "neighbours": 2, "spins": "opposed", "J_meV": -0.17}, {"pair": "Cu–Cu", "distance_Å": 5.45, "neighbours": 4, "spins": "parallel", "J_meV": 0.12}, {"pair": "Cu–Cu", "distance_Å": 6.85, "neighbours": 2, "spins": "opposed", "J_meV": -0.05}]}, "ground_state": {"method": "r²SCAN+U", "program": "dft", "energy_above_hull_meV_per_atom": 0, "magnetic_order": "antiferromagnetic"}, "notes_on_the_results": {"notes": ["They are fitted to E = −Σ J e·e over pairs of unit vectors, so a positive J favours parallel spins. There are 6 couplings, out to 6.8 Å, which take in those of longer bonds. Of the couplings, 1 is too small to tell from none, and taken as none. The fit misses the energies by 0.00 meV per spin, where those energies span 1.2 meV per spin.", "All of one atom's couplings add up to: Cu +1.58 meV. In such a sum each counts as positive where it favours this order. In the model, parallel spins lie 1.1 meV per spin above this order, with the structure held.", "In the model this order is stable against every small turn, so no spiral, canting or other order lies lower."]}, "run_times": {"this_property": ["r²SCAN+U single point, 13 runs (spin-polarised): from 10 s to 27 s (both of those: 36 atoms, 30 k-points) on 16 vCPUs (AMD EPYC), summing to 3.5 min.", "r²SCAN+U single point (18 atoms, 60 k-points, spin-polarised): 20 s on 4 vCPUs (AMD EPYC).", "UppASD, classical Heisenberg Monte Carlo temperature scan with the model's ground state and spin waves (2 spins and 10 couplings per cell, supercells of some thousands of spins): 26 s on 16 vCPUs (AMD EPYC).", "Together these used 64 vCPU-minutes."]}}